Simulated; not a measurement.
{"material": "amorphous SiO₂/largely crystalline HfO₂ with an oxide layer of 75% Mg and 25% Sr", "family": "dipole layers between amorphous silica and largely crystalline hafnia", "design": {"dopant": "Sr", "codopant": "Mg", "share": 75}, "added_cations_1e14_per_cm2": {"Mg": 5.44, "Sr": 1.81}, "method": "Learned potentials made this structure. NEP89 quenched the two films, and PET-MAD relaxed them, and then, with every mass set to 25 u, melted the middle of the stack at 5000 K, held it at 3200 K for 4.5 ps, cooled it to 1400 K in 9 ps and then to 100 K, and relaxed it. r²SCAN at 500 eV (PAW, Γ point, dipole correction) then relaxed it for up to 12 steps, towards 0.12 eV/Å. Atoms tagged 0 stayed where the potentials put them, and those tagged 2 moved as one body. The undoped stacks' and crystalline oxides' values were calculated beforehand in the DFT code, with the same PAW files. A threshold shift is the vacuum step of a blank, which is the same stack with a layer of HfO₂, less this stack's.", "check_against_measurements": "This method missed its check: for six elements, differences between mean shifts were 0.32 V off, where 0.25 was allowed and predicting no change gives 0.44. That supports a large change's direction, and not its size. The other quantities are unchecked. Measured with Sr alone, in other stacks: the most negative of five caps of unknown dose (Kirsch et al., Applied Physics Letters, 2008), whose shifts were 0.25 to 0.6 V in size (Sivasubramani et al., VLSI Symposium 2007).", "limits": "There is no silicon channel, gate metal or fixed charge, and the layer was put at the interface by hand. The potentials have no explicit long-range electrostatics. PET-MAD's energies favour large dipoles more than r²SCAN's do, so it probably exaggerates differences between layers. The slab's free faces can set its gap. The melt's height is fixed by an assumed volume for each oxide, which the added thickness mostly repeats.", "note": "This is one small glass. Its step scatters from glass to glass by 0.6 to 1.2 V, depending on the layer, so only the mean of many is a prediction. A state's shares are as the DFT code divides it among the atoms, and another division would give other shares.", "zero_of_the_shifts": "The blank only adds HfO₂ to HfO₂, which should shift nothing, yet its vacuum step lies 0.26 ± 0.05 V from that of the stack with no layer, for an unknown cause. So the zero of these shifts is unsure by about that much, and those from the blank were mostly more negative than the measured ones.", "threshold_shift_of_all_cells_V": {"mean": -0.595, "standard_error": 0.08, "cells": 128, "mean_from_the_stack_with_no_layer": -0.33}, "r2SCAN": {"vacuum_step_hafnia_less_silica_eV": -1.686, "slab_gap_eV": 2.942, "highest_filled_state_shares": {"Si": 0.04, "O": 0.94, "Hf": 0.0, "Mg": 0.0, "Sr": 0.02}, "lowest_empty_state_shares": {"Si": 0.0, "O": 0.4, "Hf": 0.59, "Mg": 0.01, "Sr": 0.0}, "threshold_shift_V": 0.313, "largest_force_left_eV_per_angstrom": 0.107, "dopants": {"Mg": {"effective_coordination_number": 4.32, "oxygen_bond_angstrom": 2.016, "share_of_its_oxygens_on_Si": 0.5, "share_of_its_oxygens_on_Hf": 0.75}, "Sr": {"effective_coordination_number": 5.65, "oxygen_bond_angstrom": 2.574, "share_of_its_oxygens_on_Si": 0.71, "share_of_its_oxygens_on_Hf": 0.5}}, "Si_O_Si_bridges": 39, "oxygens_on_one_Si": 18, "O_O_bonds": 0}, "structure_from_the_learned_potentials": {"cell_angstrom": [10.5, 10.5, 28.0], "elements": "Si Si Si O Si O Si O O O O Si Si Si Si O O Si O Si Si O O Si O Si O O Si O O Si O Si O Si Si O Si Si Si O O O O O O O O Si O O O O Si O O O O O O O O O O O O O O O O O O Hf Hf O O O O O O O O O Hf O O O O O O O O Hf O O O Hf O Hf O O Hf O Hf Hf Hf O O O Hf O O Hf Hf O O Hf O O Hf Hf O O O Hf Hf O O Hf Hf O Hf O O O O Hf Hf O O Hf O O Mg O Mg Sr O O O O Sr Mg O O Mg Mg O Mg", "tags": "1011110001110111010111011010011010000100011100000101010010010000010101112111121121112221222121112212112211222222221122221121211112112121121212211111111111111111", "positions_angstrom": [[2.568, 5.635, 11.361], [4.583, 10.281, 6.11], [7.23, 7.202, 10.793], [10.053, 2.741, 11.812], [0.177, 9.156, 11.709], [8.187, 3.977, 10.076], [7.96, 3.932, 8.496], [3.571, 0.845, 5.352], [2.392, 4.998, 7.614], [2.98, 1.546, 12.414], [6.054, 6.696, 9.74], [9.357, 8.447, 14.34], [2.43, 1.911, 5.869], [3.61, 7.385, 15.459], [3.867, 0.596, 11.365], [3.115, 0.629, 9.921], [4.439, 0.126, 7.713], [3.177, 3.068, 13.009], [9.932, 1.533, 7.369], [7.444, 5.158, 13.155], [9.424, 1.29, 11.422], [9.609, 8.537, 12.746], [4.771, 2.489, 8.891], [3.08, 8.354, 12.643], [4.379, 2.97, 14.089], [3.667, 1.329, 8.515], [2.986, 6.113, 9.827], [2.744, 3.464, 5.441], [8.448, 7.494, 6.667], [7.974, 9.327, 14.637], [6.639, 3.788, 12.816], [3.612, 7.319, 6.397], [1.028, 5.372, 11.594], [7.721, 10.218, 5.929], [0.664, 5.128, 5.749], [2.115, 6.365, 8.446], [6.062, 6.389, 8.136], [5.369, 1.138, 11.399], [2.249, 4.91, 5.99], [8.604, 1.15, 8.222], [9.87, 1.815, 5.765], [7.195, 8.75, 10.962], [10.482, 8.603, 10.214], [8.744, 6.644, 10.271], [9.361, 3.34, 5.428], [0.924, 1.578, 5.3], [7.606, 2.42, 8.037], [9.434, 7.773, 7.945], [8.337, 8.736, 5.627], [9.927, 7.356, 9.386], [4.711, 6.505, 7.276], [5.166, 7.635, 15.836], [7.852, 10.403, 7.541], [8.274, 0.885, 12.525], [9.651, 4.77, 6.171], [9.295, 4.494, 7.744], [0.605, 6.327, 9.034], [6.132, 10.405, 5.584], [3.072, 6.178, 5.341], [9.037, 4.873, 13.031], [4.128, 8.732, 5.811], [7.008, 7.414, 7.361], [8.808, 6.131, 5.837], [6.715, 4.896, 8.125], [2.352, 7.602, 7.407], [3.24, 8.451, 14.27], [8.712, 0.802, 5.185], [3.96, 9.551, 11.981], [2.51, 1.845, 7.496], [8.855, 1.022, 9.864], [6.974, 6.368, 12.18], [3.401, 4.223, 11.846], [8.484, 1.752, 22.741], [6.081, 5.346, 17.709], [8.555, 3.618, 18.746], [4.175, 10.439, 16.992], [9.279, 8.88, 18.986], [8.453, 3.502, 20.787], [8.179, 4.87, 17.154], [5.602, 3.613, 16.748], [0.799, 8.738, 22.815], [6.949, 7.236, 17.532], [9.793, 5.206, 19.224], [2.875, 2.792, 16.802], [4.608, 5.24, 21.271], [8.487, 8.744, 22.751], [8.451, 10.491, 20.795], [10.024, 7.105, 17.278], [5.728, 3.493, 20.975], [3.238, 1.744, 22.753], [8.456, 7.002, 20.785], [4.181, 1.659, 19.044], [0.483, 6.996, 20.985], [6.248, 3.264, 14.772], [6.477, 1.334, 15.542], [1.867, 3.33, 13.958], [3.239, 8.735, 22.741], [7.197, 6.993, 22.367], [1.467, 0.122, 17.419], [9.864, 5.248, 21.272], [7.178, 2.127, 18.446], [3.327, 5.823, 15.158], [7.192, 3.498, 22.367], [3.204, 6.973, 20.793], [2.76, 6.958, 18.668], [2.996, 10.263, 18.625], [9.864, 8.743, 21.284], [3.198, 10.497, 20.796], [3.199, 3.484, 20.787], [3.237, 5.231, 22.747], [9.864, 1.745, 21.279], [0.797, 1.746, 22.809], [0.794, 5.246, 22.805], [7.195, 10.495, 22.375], [8.312, 0.321, 18.687], [2.092, 5.204, 17.865], [0.476, 3.495, 20.989], [1.948, 10.491, 22.384], [6.048, 8.741, 22.799], [0.477, 10.493, 21.001], [10.174, 3.266, 13.861], [8.622, 6.801, 18.664], [6.043, 5.244, 22.796], [9.158, 0.104, 16.875], [8.484, 5.252, 22.738], [2.177, 4.394, 15.968], [5.513, 1.465, 17.408], [8.842, 6.995, 14.753], [4.428, 5.42, 18.931], [1.947, 6.987, 22.378], [0.169, 9.062, 17.317], [1.573, 8.572, 18.913], [4.607, 1.745, 21.277], [0.228, 4.376, 15.528], [6.045, 1.75, 22.8], [9.638, 1.863, 19.155], [4.243, 8.587, 19.047], [4.615, 8.739, 21.274], [8.508, 0.794, 14.977], [5.723, 10.494, 20.99], [8.334, 2.856, 14.764], [1.948, 3.491, 22.376], [5.729, 6.99, 20.976], [7.118, 5.123, 19.312], [9.732, 4.683, 11.109], [6.815, 5.374, 14.688], [5.46, 8.772, 17.457], [2.248, 0.776, 15.217], [0.151, 0.25, 11.612], [10.374, 1.368, 14.514], [0.099, 8.978, 15.255], [2.774, 7.778, 16.798], [5.674, 3.627, 10.572], [6.835, 10.456, 11.584], [1.58, 8.731, 12.31], [6.54, 10.265, 18.017], [3.199, 3.555, 18.687], [6.987, 7.341, 15.258], [3.339, 6.819, 12.23], [9.487, 5.711, 15.984]]}, "structure_after_r2SCAN": {"cell_angstrom": [10.5, 10.5, 28.0], "elements": "Si Si Si O Si O Si O O O O Si Si Si Si O O Si O Si Si O O Si O Si O O Si O O Si O Si O Si Si O Si Si Si O O O O O O O O Si O O O O Si O O O O O O O O O O O O O O O O O O Hf Hf O O O O O O O O O Hf O O O O O O O O Hf O O O Hf O Hf O O Hf O Hf Hf Hf O O O Hf O O Hf Hf O O Hf O O Hf Hf O O O Hf Hf O O Hf Hf O Hf O O O O Hf Hf O O Hf O O Mg O Mg Sr O O O O Sr Mg O O Mg Mg O Mg", "tags": "1011110001110111010111011010011010000100011100000101010010010000010101112111121121112221222121112212112211222222221122221121211112112121121212211111111111111111", "positions_angstrom": [[2.5, 5.718, 11.328], [4.583, 10.281, 6.11], [7.257, 7.394, 10.68], [10.041, 2.88, 11.723], [0.213, 9.29, 11.628], [8.155, 4.013, 10.07], [7.96, 3.932, 8.496], [3.571, 0.845, 5.352], [2.392, 4.998, 7.614], [2.977, 1.587, 12.371], [6.069, 6.721, 9.733], [9.244, 8.664, 14.169], [2.43, 1.911, 5.869], [3.458, 7.454, 15.326], [3.899, 0.67, 11.318], [3.092, 0.66, 9.906], [4.439, 0.126, 7.713], [3.081, 3.14, 12.909], [9.932, 1.533, 7.369], [7.386, 5.479, 13.053], [9.438, 1.42, 11.384], [9.549, 8.728, 12.582], [4.771, 2.489, 8.891], [3.094, 8.464, 12.549], [4.289, 3.2, 13.954], [3.667, 1.329, 8.515], [2.99, 6.143, 9.806], [2.744, 3.464, 5.441], [8.448, 7.494, 6.667], [7.818, 9.485, 14.446], [6.524, 4.159, 12.658], [3.612, 7.319, 6.397], [0.958, 5.527, 11.588], [7.721, 10.218, 5.929], [0.664, 5.128, 5.749], [2.115, 6.365, 8.446], [6.062, 6.389, 8.136], [5.38, 1.248, 11.347], [2.249, 4.91, 5.99], [8.604, 1.15, 8.222], [9.87, 1.815, 5.765], [7.257, 8.949, 10.6], [10.624, 8.65, 10.156], [8.769, 6.739, 10.262], [9.361, 3.34, 5.428], [0.924, 1.578, 5.3], [7.606, 2.42, 8.037], [9.434, 7.773, 7.945], [8.337, 8.736, 5.627], [9.974, 7.407, 9.375], [4.711, 6.505, 7.276], [4.986, 7.509, 15.896], [7.852, 10.403, 7.541], [8.245, 1.017, 12.437], [9.651, 4.77, 6.171], [9.295, 4.494, 7.744], [0.601, 6.322, 9.022], [6.132, 10.405, 5.584], [3.072, 6.178, 5.341], [8.954, 5.074, 12.915], [4.128, 8.732, 5.811], [7.008, 7.414, 7.361], [8.808, 6.131, 5.837], [6.715, 4.896, 8.125], [2.352, 7.602, 7.407], [3.362, 8.582, 14.156], [8.712, 0.802, 5.185], [3.994, 9.606, 11.854], [2.51, 1.845, 7.496], [8.786, 1.039, 9.873], [6.994, 6.78, 12.167], [3.276, 4.276, 11.733], [8.19, 2.076, 22.49], [5.828, 5.795, 17.372], [8.226, 3.955, 18.48], [3.922, 10.676, 16.722], [9.042, 9.21, 18.792], [8.16, 3.827, 20.536], [8.005, 5.258, 16.91], [5.451, 4.015, 16.503], [0.506, 9.062, 22.564], [6.872, 7.678, 17.281], [9.547, 5.484, 18.994], [2.976, 2.956, 16.64], [4.315, 5.564, 21.02], [8.194, 9.068, 22.5], [8.158, 10.815, 20.544], [9.932, 7.411, 17.134], [5.435, 3.818, 20.724], [2.945, 2.069, 22.502], [8.163, 7.326, 20.535], [3.953, 1.939, 18.849], [0.19, 7.32, 20.735], [6.141, 3.579, 14.593], [6.278, 1.618, 15.332], [1.752, 3.371, 13.83], [2.946, 9.059, 22.49], [6.904, 7.317, 22.117], [1.236, 0.427, 17.163], [9.57, 5.572, 21.022], [6.871, 2.459, 18.158], [3.087, 5.953, 14.908], [6.899, 3.822, 22.116], [2.911, 7.298, 20.542], [2.475, 7.201, 18.427], [2.761, 10.554, 18.372], [9.57, 9.067, 21.033], [2.905, 10.821, 20.546], [2.906, 3.808, 20.537], [2.944, 5.555, 22.496], [9.571, 2.07, 21.029], [0.504, 2.07, 22.559], [0.501, 5.57, 22.554], [6.902, 10.819, 22.124], [7.988, 0.665, 18.444], [1.907, 5.38, 17.604], [0.183, 3.82, 20.738], [1.655, 10.816, 22.134], [5.755, 9.065, 22.548], [0.184, 10.817, 20.75], [10.044, 3.46, 13.763], [8.426, 7.117, 18.438], [5.75, 5.568, 22.546], [8.874, 0.356, 16.667], [8.191, 5.576, 22.487], [2.099, 4.463, 15.77], [5.163, 1.815, 17.114], [8.798, 7.202, 14.608], [4.195, 5.789, 18.666], [1.654, 7.312, 22.127], [-0.087, 9.398, 17.163], [1.357, 8.894, 18.667], [4.314, 2.069, 21.026], [0.131, 4.524, 15.408], [5.752, 2.075, 22.549], [9.322, 2.197, 18.908], [3.982, 8.876, 18.81], [4.322, 9.063, 21.024], [8.274, 1.012, 14.751], [5.43, 10.819, 20.74], [8.184, 3.083, 14.588], [1.654, 3.816, 22.125], [5.436, 7.314, 20.726], [6.855, 5.516, 19.007], [9.685, 4.821, 11.028], [6.705, 5.688, 14.552], [5.243, 9.068, 17.275], [1.952, 0.634, 14.849], [0.178, 0.386, 11.517], [10.175, 1.557, 14.384], [-0.042, 9.276, 15.073], [2.553, 7.957, 16.561], [5.572, 3.827, 10.467], [6.951, 10.694, 11.173], [1.579, 8.94, 12.378], [6.215, 10.617, 17.812], [3.024, 3.841, 18.498], [6.918, 7.632, 15.132], [3.274, 6.922, 12.155], [9.494, 5.97, 15.874]]}, "run_times": ["melt and quench of 2 cells with the learned potential PET-MAD, 64 runs (160 atoms): 2,382 to 5,599 s each on 4 vCPUs (AMD EPYC, Intel Xeon).", "r²SCAN relaxation, 128 runs (160 atoms): 110 to 929 s each on 16 vCPUs (AMD EPYC, Intel Xeon).", "HSE06 single point, 4 runs (160 atoms): 426 to 671 s each on 16 vCPUs (AMD EPYC)."]}